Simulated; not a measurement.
{"formula": "Ta3CrAl2C2", "space_group": "P3m1", "property": "magnetic ordering temperature, exchange couplings and magnons", "method": {"name": "r²SCAN linear response, with a classical Monte Carlo", "program": "The DFT code and UppASD 6.0.2"}, "notes": ["The spins are turned slightly, with all the electrons free to relax, and the energy is mapped on E = −Σ J e·e over pairs of unit vectors, so a positive J favours parallel spins.", "The model leaves out anisotropy, which can hold a collinear order against a small gain.", "The Curie–Weiss temperature is much rougher than an ordering temperature, and can have the wrong sign where couplings compete.", "A coupling's neighbours are the number of such pairs that an atom of its first site has, on average.", "The values leave out spin–orbit coupling.", "The remaining notes are on the crystal's structure and ground state.", "r²SCAN puts the magnetic metals Cr, Fe and Co too low in energy beside many of their compounds, so one that has been made can seem unstable, most of all where that element is among its competing phases.", "r²SCAN can give a metal moments that are too large, or that the real one lacks, and can choose the wrong order."], "caution": "Some of these results are doubtful; see the notes after them.", "structure": {"cell": {"a": 3.053, "c": 13.705}, "sites": [["Ta", "1a", 0, 0, 0], ["Ta", "1a", 0, 0, 0.3268], ["Ta", "1b", "1/3", "2/3", 0.5109], ["Cr", "1b", "1/3", "2/3", 0.8334], ["Al", "1a", 0, 0, 0.6755], ["Al", "1b", "1/3", "2/3", 0.1629], ["C", "1c", "2/3", "1/3", 0.4193], ["C", "1c", "2/3", "1/3", 0.9034]], "relaxed_in": "r²SCAN", "starting_structure": "a calculated one from the Open Quantum Materials Database"}, "values": {"curie_temperature_K": null, "mean_field_temperature_K": null, "curie_weiss_temperature_K": 271, "model_keeps_the_order": false, "magnon_bandwidth_meV": null, "mean_spins_with_what_they_induce_μB": {"Cr": 2.31}, "chief_couplings": [{"pair": "Cr–Cr", "distance_Å": 3.05, "neighbours": 6, "J_meV": 19.0}, {"pair": "Cr–Cr", "distance_Å": 5.29, "neighbours": 6, "J_meV": 10.4}, {"pair": "Cr–Cr", "distance_Å": 6.11, "neighbours": 6, "J_meV": -17.7}, {"pair": "Cr–Cr", "distance_Å": 9.16, "neighbours": 6, "J_meV": 1.7}, {"pair": "Cr–Cr", "distance_Å": 10.57, "neighbours": 6, "J_meV": 1.4}, {"pair": "Cr–Cr", "distance_Å": 12.21, "neighbours": 6, "J_meV": -1.4}, {"pair": "Cr–Cr", "distance_Å": 15.91, "neighbours": 12, "J_meV": 0.16}, {"pair": "Cr–Cr", "distance_Å": 15.91, "neighbours": 12, "J_meV": 0.04}]}, "ground_state": {"method": "r²SCAN", "program": "dft", "energy_above_hull_meV_per_atom": 99, "magnetic_order": "ferromagnetic", "kind_of_order_is_decided_in_this_method": false}, "notes_on_the_results": {"notes": ["In this calculation it is a metal.", "All of one atom's couplings add up to: Cr +70.0 meV. The model fades them out between 12 and 24 Å, and each sum is of the faded ones, though the chief couplings are given whole. Couplings that aren't listed change these sums markedly.", "Cooled in UppASD, the model ends in a spiral or canted state, 9.9 meV per spin below this order. That gain is 22.0% of the cooled state's energy. In that state the Cr–Cr pairs at 3.05 Å that are parallel in this order have a mean cosine of −0.50, and the Cr–Cr pairs at 6.11 Å that are parallel in this order have a mean cosine of −0.50.", "In a classical Monte Carlo (UppASD) the cooled state orders at 96 K, against 348 K in mean field. Since that state isn't the collinear order that was calculated, neither of its temperatures is given as a value. Couplings from small turns may not hold so far from the calculated order, so they suggest only that turning some spins would lower it. In one direction its order has next to no stiffness, since its layers or chains are hardly coupled or since couplings cancel, and a lone layer or chain of such spins never quite orders. So the Monte Carlo's figure is only an estimate: the temperature at which the order spreads across the finite sample that was simulated, or across one of its layers. Whether and where the real crystal orders would depend on its anisotropy and on quantum fluctuations, which are left out.", "The response is on a k-mesh of 972 points, with a smearing of 0.1 eV.", "A metal's distant couplings converge slowly. In our test on 142 metals of up to 16 atoms, by the force theorem, a k-mesh 1.5 times as fine, with the couplings faded out by 36 Å, changed the mean-field temperature by a median 1%. It changed those stiffnesses and magnon speeds that we would give as values by a median 3%, and one in ten by over 14%, and it reversed the order's stability against small turns in 9 of the metals.", "The remaining notes are on the crystal's structure and ground state.", "The magnetic order is undecided, since the lowest states are too close to rank with confidence."]}, "run_times": {"this_property": ["r²SCAN single point (8 atoms, 162 k-points, spin-polarised, light settings): 10 s on 4 vCPUs (Intel Xeon).", "r²SCAN single point with exchange couplings (8 atoms, 972 k-points, spin-polarised): 15 min on 8 vCPUs (Intel Xeon).", "UppASD, classical Heisenberg Monte Carlo temperature scan with the model's ground state (1 spin and 262 couplings per cell, supercells of some thousands of spins): 7.3 min on 2 vCPUs (AMD EPYC).", "Together these used 2.3 vCPU-hours."]}}